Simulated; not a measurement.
{"formula": "Zr3Pt2In3", "space_group": "P-62m", "property": "electric field gradients and quadrupole couplings", "method": {"name": "r²SCAN", "program": "dft", "known_error": "These runs use's own PAW data, which differ from the ground state's."}, "notes": ["The gradients are for atoms at rest. Vzz is the tensor's principal value of largest size. A coupling is the size of eQVzz/h, for the isotope's tabulated quadrupole moment Q (Stone, IAEA, INDC(NDS)-0833, 2021).", "Spin–orbit coupling is left out, which can move the gradients at and beside Pt and In. In our tests it moved some heavy elements' by next to nothing, and Bi's in Bi₂Se₃ by over half.", "We haven't compared a gradient at Pt with measurement, so the known error doesn't cover it."], "caution": "Some of these results are doubtful; see the notes after them.", "structure": {"cell": {"a": 7.463, "c": 3.412}, "sites": [["Zr", "3f", 0.4161, 0, 0], ["Pt", "2d", "1/3", "2/3", 0.5], ["In", "3g", 0.7669, 0, 0.5]], "relaxed_in": "r²SCAN", "starting_structure": "a calculated one from the Alexandria database"}, "values": {"sites": {"Zr": {"Vzz_1e21_V_per_m2": 8.01, "asymmetry": 0.44, "isotope": "91Zr", "quadrupole_coupling_size_MHz": 34.1, "highest_NQR_line_MHz": 9.87}, "Pt": {"Vzz_1e21_V_per_m2": 12.8, "asymmetry": 0.0, "Vzz_axis": "along c"}, "In": {"Vzz_1e21_V_per_m2": -8.33, "asymmetry": 0.32, "isotope": "115In", "quadrupole_coupling_size_MHz": 156, "highest_NQR_line_MHz": 25.7}}}, "ground_state": {"method": "r²SCAN", "program": "dft", "energy_above_hull_meV_per_atom": 16, "magnetic_order": "none"}, "notes_on_the_results": {"notes": ["By Löwdin's projections in the DFT code, Pt's d orbitals hold 8.89 electrons, and dxy + dx²−y² − (dxz + dyz)/2 − dz² is −0.03, with z along the axis of Vzz. These counts move charge from anions to cations, so they compare only between sites with like neighbours, and to about 0.03 electron. A positive imbalance makes Vzz more positive, but uneven p orbitals, which aren't counted, often outweigh it.", "The gradient at Pt is what is left of large parts that cancel.", "At Zr and In, a coarser mesh of k-points may change the gradient by up to a quarter, or by 0.04 × 10²¹ V/m² where it is small."]}, "run_times": {"this_property": ["r²SCAN single point with electric field gradients (8 atoms, 2,904 k-points): 58 s on 4 vCPUs (Intel Xeon).", "r²SCAN single point with electric field gradients on a coarser k-mesh as a check (8 atoms, 1,539 k-points): 59 s on 4 vCPUs (Intel Xeon).", "r²SCAN single point (8 atoms, 735 k-points): 32 s on 4 vCPUs (AMD EPYC).", "Together these used 9.9 vCPU-minutes."]}}